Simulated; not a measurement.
{"formula": "Li4PbFeO6", "space_group": "C2", "property": "phonon spectrum", "method": {"name": "harmonic phonons by finite displacements in r²SCAN+U", "program": "Our DFT code for the forces and phonopy 4.13 for the interpolation, with our own scripts for the force constants and sums", "known_error": "In our tests of r²SCAN, 11 of 136 crystals with a measured structure had an imaginary mode, and in 7 crystals whose lowest mode was at 20i to 73i cm⁻¹, VASP's lay within 9 cm⁻¹ of it."}, "notes": ["The force constants are from frozen waves at 8 distinct wavevectors, on a superlattice that is at least 10 Å across.", "Its magnetic state has less symmetry than its space group, as has any distortion that comes with it, which can split modes, and where it makes two kinds of one named point, the softer is listed.", "The LO–TO splitting is from Born charges and ε∞ found by perturbation theory in our DFT code with PBEsol+U, on the crystal as relaxed in PBEsol+U, with a U of 3.5 eV on Fe, so the longitudinal modes and the highest frequency are less sure than the rest.", "The optical frequencies at Γ are without the shift of the longitudinal modes.", "The zone's boundary is listed only where a wave doubles the cell.", "The dispersion's lines are in the reciprocal axes of the conventional cell, and run from Γ up to the wave that doubles the primitive cell. A point with * is interpolated, which is least sure for the lowest branches, and can make a real mode imaginary. At ζ = 0 the longitudinal modes have their shift for that direction. The moments make some equivalent directions unlike. Each line is only one of those, and its indices don't say which.", "A negative frequency is an imaginary one.", "Wavevectors q are in the reciprocal axes of the conventional cell. After ≡ comes the shortest equivalent one.", "The vibrations are calculated without spin–orbit coupling, which can shift them with such heavy atoms.", "The remaining notes are on the crystal's structure and ground state.", "In our tests on oxides, the gap in r²SCAN with a U missed measured ones by 0.5 eV on average, and was about as often too wide as too narrow.", "r²SCAN+U can choose the wrong magnetic order, or give one to a crystal that really has none."], "caution": "Some of these results are doubtful; see the notes after them.", "structure": {"cell": {"a": 5.163, "b": 9.346, "c": 5.09, "beta": 107.3}, "sites": [["Li", "2a", 0, 0, 0], ["Li", "2a", 0, 0.3071, 0], ["Li", "2a", 0, 0.6244, 0], ["Li", "2b", 0, 0.1505, 0.5], ["Pb", "2b", 0, 0.8136, 0.5], ["Fe", "2b", 0, 0.4878, 0.5], ["O", "4c", 0.2256, 0.4878, 0.2786], ["O", "4c", 0.2336, 0.3407, 0.743], ["O", "4c", 0.2338, 0.6439, 0.7443]], "relaxed_in": "r²SCAN+U (U = 2.5 eV on Fe)", "starting_structure": "a calculated one from the Open Quantum Materials Database"}, "values": {"has_imaginary_modes": true, "most_imaginary_frequency_cm-1": -183, "most_imaginary_at": "q = (0, 0, 1/2)", "highest_frequency_cm-1": 667, "optical_frequencies_at_gamma_cm-1": [-153, 98, 144, 159, 175, 201, 208, 229, 244, 268, 274, 287, 302, 309, 328, 333, 346, 353, 372, 375, 397, 405, 420, 442, 442, 470, 471, 494, 524, 546, 549, 561, 598], "highest_longitudinal_frequency_at_gamma_cm-1": 667, "frequencies_at_zone_boundary_cm-1": {"q = (0, 0, 1/2)": [-183, 63, 63, 90, 147, 156, 162, 184, 204, 216, 235, 244, 261, 275, 295, 308, 309, 332, 347, 352, 360, 371, 381, 391, 419, 435, 452, 453, 471, 482, 496, 511, 554, 561, 611, 627], "q = (1, 0, 0) ≡ (0, 1, 0)": [-165, 69, 78, 104, 129, 154, 172, 188, 204, 213, 240, 244, 254, 273, 284, 291, 305, 322, 334, 343, 355, 377, 395, 414, 421, 442, 443, 446, 459, 498, 532, 532, 541, 563, 595, 602], "q = (1/2, 1/2, 1/2)": [-131, 65, 82, 118, 140, 152, 174, 190, 193, 214, 233, 241, 252, 263, 281, 291, 307, 315, 322, 340, 348, 366, 380, 400, 413, 422, 448, 454, 473, 500, 511, 530, 545, 565, 593, 634], "q = (1/2, 1/2, 0)": [-95, 72, 95, 112, 131, 158, 182, 202, 222, 226, 233, 234, 266, 276, 284, 298, 306, 330, 341, 350, 358, 368, 381, 397, 417, 424, 439, 461, 470, 494, 508, 516, 554, 563, 582, 636], "q = (1, 0, 1/2) ≡ (0, 1, 1/2)": [-65, 76, 97, 124, 165, 172, 174, 185, 194, 220, 233, 253, 266, 269, 308, 310, 311, 317, 336, 340, 367, 371, 380, 400, 401, 415, 444, 469, 480, 490, 500, 508, 562, 567, 583, 613]}, "dispersion_cm-1": {"(ζ, 0, 0)": {"ζ = 0": [-152, 0, 0, 0, 99, 144, 163, 198, 201, 224, 242, 244, 268, 275, 287, 302, 309, 333, 341, 350, 372, 374, 397, 397, 405, 427, 442, 463, 470, 478, 520, 524, 549, 561, 578, 641], "ζ = 1/2*": [-80, 75, 88, 113, 128, 165, 183, 199, 217, 227, 232, 236, 260, 278, 286, 298, 310, 331, 335, 345, 361, 366, 378, 397, 418, 424, 445, 459, 468, 495, 510, 515, 554, 570, 577, 637], "ζ = 1": [-165, 69, 78, 104, 129, 154, 172, 188, 204, 213, 240, 244, 254, 273, 284, 291, 305, 322, 334, 343, 355, 377, 395, 414, 421, 442, 443, 446, 459, 498, 532, 532, 541, 563, 595, 602]}, "(0, ζ, 0)": {"ζ = 0": [-153, 0, 0, 0, 99, 159, 167, 175, 208, 229, 234, 257, 274, 282, 302, 309, 325, 329, 345, 350, 353, 372, 375, 397, 420, 442, 442, 468, 471, 489, 497, 546, 548, 560, 588, 598], "ζ = 1/2*": [-152, 39, 56, 93, 103, 152, 169, 180, 210, 223, 235, 259, 261, 272, 293, 297, 312, 326, 342, 343, 353, 375, 382, 406, 421, 425, 451, 459, 474, 495, 516, 539, 545, 562, 591, 599], "ζ = 1": [-165, 69, 78, 104, 129, 154, 172, 188, 204, 213, 240, 244, 254, 273, 284, 291, 305, 322, 334, 343, 355, 377, 395, 414, 421, 442, 443, 446, 459, 498, 532, 532, 541, 563, 595, 602]}, "(0, 0, ζ)": {"ζ = 0": [-153, 0, 0, 0, 111, 144, 168, 175, 201, 210, 231, 244, 268, 280, 287, 302, 314, 333, 343, 350, 368, 372, 396, 405, 417, 421, 442, 443, 470, 494, 524, 538, 549, 561, 582, 625], "ζ = 1/4*": [-168, 40, 47, 76, 131, 141, 173, 173, 204, 218, 231, 240, 262, 273, 293, 305, 323, 328, 344, 353, 356, 375, 391, 398, 414, 426, 446, 457, 469, 487, 510, 521, 548, 566, 599, 626], "ζ = 1/2": [-183, 63, 63, 90, 147, 156, 162, 184, 204, 216, 235, 244, 261, 275, 295, 308, 309, 332, 347, 352, 360, 371, 381, 391, 419, 435, 452, 453, 471, 482, 496, 511, 554, 561, 611, 627]}}, "density_of_states": {"bin_width_cm-1": 40, "percent_of_modes": [0, 4, 5, 4, 7, 8, 8, 9, 10, 8, 7, 8, 6, 5, 5, 3, 0], "percent_imaginary": 2.8}, "mean_frequency_cm-1": null, "zero_point_energy_meV_per_atom": null, "vibrational_entropy_J_per_K_mol_atoms": null, "isochoric_heat_capacity_J_per_K_mol_atoms": null}, "ground_state": {"method": "r²SCAN+U", "program": "our DFT code", "energy_above_hull_meV_per_atom": 36, "magnetic_order": "antiferromagnetic"}, "notes_on_the_results": {"notes": ["There are imaginary modes at 8 of the 8 wavevectors that were calculated. The lowest calculated mode is 183i cm⁻¹ at q = (0, 0, 1/2). It has 82% of its kinetic energy on O and 14% on Li. O moves furthest. So the crystal would distort at 0 K, unless zero-point motion prevents it. Heat can make such a structure stable, which harmonic phonons can't show.", "The sums over the modes don't count as values, since they need every mode to be real. With every imaginary mode, which is 2.8% of all, taken as a real one of the same size, the sums over the zone give a mean frequency of 331 cm⁻¹, a zero-point energy of 61.6 meV per atom, and at 298 K an entropy of 19.6 and a heat capacity of 19.8 J/(K·mol of atoms).", "The forces are those of its calculated antiferromagnetic order at 0 K."]}, "run_times": {"this_property": ["Our DFT code, r²SCAN+U single point, 325 runs (spin-polarised): from 22 s (24 atoms, 256 k-points) to 3.6 min (48 atoms, 128 k-points) on 16 vCPUs, summing to 9.5 h.", "Our DFT code, PBEsol+U single point, 4 runs (24 atoms, spin-polarised): from 8 s (50 k-points) to 61 s (192 k-points) on 16 vCPUs, summing to 2.2 min.", "Our DFT code, PBEsol+U single point, 2 runs (24 atoms, 24 k-points, spin-polarised, light settings): 30 to 41 s each on 4 vCPUs (Intel Xeon).", "Our DFT code, PBEsol+U search for the lowest filling of the orbitals, 2 runs (24 atoms, 12 k-points, spin-polarised, light settings): 8 to 16 s each on 4 vCPUs (Intel Xeon).", "Our DFT code, PBEsol+U relaxation (24 atoms, 90 k-points, spin-polarised, 12 steps): 1.9 min on 16 vCPUs (Intel Xeon).", "Our DFT code, PBEsol+U single point with band energies, 3 runs (24 atoms, 196 k-points, spin-polarised): from 44 s (bands at 76 k-points) to 96 s (bands at 308 k-points) on 16 vCPUs (Intel Xeon), summing to 3.1 min.", "Our DFT code, PBEsol+U DFPT permittivity and Born charges with their ground state (24 atoms, 108 k-points, further k-points of its own for the field's response, spin-polarised): 2.4 min on 16 vCPUs (Intel Xeon).", "phonopy, phonon spectrum and thermal properties from given force constants (12 atoms): 25 s on 4 vCPUs (Intel Xeon).", "phonopy, phonon density of states from given force constants (12 atoms): 11 s on 4 vCPUs (Intel Xeon).", "phonopy, phonon dispersion from given force constants (12 atoms): 2 s on 4 vCPUs (Intel Xeon).", "Together these used 155 vCPU-hours."]}}